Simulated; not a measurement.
{"formula": "Ti3Cu4Ga4", "space_group": "Immm", "property": "relaxed structure and formation energy", "method": {"name": "r²SCAN", "program": "dft", "known_error": "On alloys and other crystals with few anions or none in our tests, it missed measured formation enthalpies by 0.05 eV per atom and volumes by 1.5% on average. Its competing phases and elements may have used any of our builds. Put on one zero, their energies agreed within 0.13 meV per atom in nine of ten, but about one magnetic run in fifty ended in another state."}, "notes": ["A learned potential took the relaxation's first steps, and DFT finished it. No distortion of lower symmetry was looked for, except any that an order of spins or orbitals brings, so the crystal may be unstable against one.", "The hull is built from a list of measured and predicted phases of these elements, in the same method. Most of those were relaxed by a learned potential and then loosely by DFT, which in a few left the potential's cell as it was.", "In our tests the cohesive energies of 22 transition metals missed by 0.4 eV per atom on average, and a compound carries its elements' errors in proportion.", "The states at the Fermi level are averaged over about 0.1 eV.", "A label such as Ti1 counts that element's sites, in the structure's order.", "The formation energy is relative to ω-Ti (lower in r²SCAN than its usual form), fcc Cu and α-Ga.", "Our list of phases has no other structure of this formula, so none was compared.", "r²SCAN can give a metal moments that are too large, or that the real one lacks, and can choose the wrong order."], "values": {"formation_energy_eV_per_atom": -0.329, "energy_above_hull_meV_per_atom": 23, "cohesive_energy_eV_per_atom": 4.06, "band_gap_eV": 0.0, "states_at_fermi_level_per_eV_per_atom": 0.45, "unenhanced_sommerfeld_coefficient_mJ_per_K2_per_mol_of_atoms": 1.06, "density_g_per_cm3": 7.21, "volume_Å3_per_atom": 14.18, "magnetic_order": "antiferromagnetic", "kind_of_order_is_decided_in_this_method": true, "net_moment_μB_per_formula_unit": 0.0, "dimensions_of_bonding": 3, "is_polar": false, "nearest_neighbours_Å": {"Cu–Ga": 2.37, "Ti–Ga": 2.78, "Ti–Cu": 2.81}, "neighbours": {"Ti1": "4 Cu at 2.81 Å, 8 Ga at 2.82 Å and 2 Ti at 2.90 Å", "Ti2": "6 Ga at 2.78 Å, 6 Cu (4 at 2.81 and 2 at 2.85 Å) and 2 Ti at 2.90 Å", "Cu1": "4 Ga (2 at 2.45 and 2 at 2.54 Å), 6 Cu (4 at 2.65 and 2 at 2.90 Å) and 2 Ti at 2.85 Å [anticuboctahedron]", "Cu2": "3 Ga (1 at 2.37 and 2 at 2.38 Å), 6 Ti at 2.81 Å and 2 Cu at 2.90 Å", "Ga1": "2 Cu at 2.38 Å, 3 Ga (1 at 2.50 and 2 at 2.90 Å) and 6 Ti (2 at 2.78 and 4 at 2.82 Å)", "Ga2": "5 Cu (1 at 2.37, 2 at 2.45 and 2 at 2.54 Å), 4 Ti at 2.78 Å and 2 Ga at 2.90 Å"}, "lowest_mixture_of_other_formulas": [{"formula": "TiCuGa", "space_group": "P6_3/mmc", "share_of_atoms": 0.545, "formation_energy_eV_per_atom": -0.379, "structure_is_by_analogy": true}, {"formula": "TiCuGa2", "space_group": "P4/mmm", "share_of_atoms": 0.364, "formation_energy_eV_per_atom": -0.4, "structure_is_from": "OQMD"}, {"formula": "Cu", "share_of_atoms": 0.091}], "energy_above_that_mixture_meV_per_atom": 23}, "structure": {"cell": {"a": 2.902, "b": 4.152, "c": 25.887}, "sites": [["Ti", "2a", 0, 0, 0], ["Ti", "4j", 0.5, 0, 0.36], ["Cu", "4i", 0, 0, 0.265], ["Cu", "4j", 0.5, 0, 0.093], ["Ga", "4i", 0, 0, 0.4517], ["Ga", "4j", 0.5, 0, 0.1847]], "relaxed_in": "r²SCAN", "before_relaxation": {"source": "a calculated one from the Alexandria database", "space_group": "Immm", "cell": {"a": 2.904, "b": 4.202, "c": 26.215}, "sites": [["Ti", "2a", 0, 0, 0], ["Ti", "4j", 0.5, 0, 0.3604], ["Cu", "4i", 0, 0, 0.2656], ["Cu", "4j", 0.5, 0, 0.0929], ["Ga", "4i", 0, 0, 0.4518], ["Ga", "4j", 0.5, 0, 0.1844]]}}, "notes_on_the_results": {"notes": ["The relaxed crystal is itself among the listed phases, one from Alexandria."]}, "run_times": {"relaxation_and_ground_state": ["The learned potential PET-MAD, first guess at the structure, which DFT may not use (11 atoms): 17 s on 4 vCPUs (AMD EPYC).", "r²SCAN single point, 4 runs (11 atoms): from 13 s (240 k-points, light settings) to 37 s (240 k-points, spin-polarised, light settings) on 4 vCPUs (AMD EPYC), summing to 96 s.", "r²SCAN single point, 15 runs (spin-polarised): from 13 s (11 atoms, 324 k-points, light settings) to 2.2 min (44 atoms, 100 k-points, light settings) on 16 vCPUs (AMD EPYC), summing to 8.4 min.", "r²SCAN relaxation, 2 runs (spin-polarised): 28 s (11 atoms, 320 k-points, 5 steps) and 63 s (22 atoms, 324 k-points, 4 steps) on 16 vCPUs (AMD EPYC).", "r²SCAN single point (22 atoms, 120 k-points, spin-polarised, light settings): 68 s on 16 vCPUs (AMD EPYC).", "r²SCAN single point with band energies (22 atoms, 324 k-points, bands at 230 k-points, spin-polarised): 1.7 min on 16 vCPUs (AMD EPYC).", "Together these used 3.5 vCPU-hours."]}}